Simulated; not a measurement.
{"formula": "Ba2NCl", "space_group": "R-3m", "property": "large polarons", "method": {"name": "r²SCAN+rVV10, by Fröhlich's model and Feynman's solution of it, from the band masses, the Born charges and the vibrations at Γ, with the response to a field in r²SCAN", "program": "dft", "known_error": "In our tests on six simple semiconductors and halides, the electrons' coupling lay within 20% of the value that follows from measurements in five (listed by Devreese, arXiv:cond-mat/0004497) and was half of it in CuCl (whose measured phonon we took from memory), and holes, edges of d or f bands and compounds of Pb, Bi or Po weren't tested."}, "notes": ["Masses are in electron masses, at the polar phonons' energy from each band edge, and α is the Fröhlich coupling. The model leaves out short-range forces, which can trap a carrier whatever its α.", "Here k is in the reciprocal vectors of the cell that is given.", "The remaining notes are on the crystal's structure and ground state.", "The gap in r²SCAN+rVV10 is typically 20 to 30% too narrow, by our tests."], "caution": "Some of these results are doubtful; see the notes after them.", "structure": {"cell": {"a": 4.075, "c": 22.747}, "sites": [["Ba", "6c", 0, 0, 0.2686], ["N", "3a", 0, 0, 0], ["Cl", "3b", 0, 0, 0.5]], "relaxed_in": "r²SCAN+rVV10", "starting_structure": "a calculated one from the Materials Project"}, "values": {"electron_frohlich_coupling": 2.59, "electron_polaron_binding_meV": 106, "electron_polaron_mass_m_e": 0.99, "hole_frohlich_coupling": 4.93, "hole_polaron_binding_meV": 208, "hole_polaron_mass_m_e": null, "mean_longitudinal_polar_phonon_meV": 39}, "ground_state": {"method": "r²SCAN+rVV10", "program": "dft", "energy_above_hull_meV_per_atom": 0, "magnetic_order": "none"}, "notes_on_the_results": {"notes": ["ε∞ is 4.73 and ε₀ is 34.9, and 1/ε∞ − 1/ε₀, as a mean over directions, is 0.178. The longitudinal polar modes that screen most lie between 29 and 51 meV.", "Electrons, at the zone-boundary point k = (0, 0.5, 1): the conductivity mass is 0.56, and α uses ⟨√m⟩² = 0.60. Summed over the polar modes, α is 2.59, and with a mean phonon of 39 meV the length √(ħ/2mω) is 12.7 Å. The polaron is bound by 106 meV, and its mass is 0.99. By direction and band, the masses run from about 0.41 to 1.4 or more, so one mass stands for them only roughly.", "Holes, at the zone-boundary point k = (0, 0.5, 1): the conductivity mass is 1.8, and α uses ⟨√m⟩² = 2.2. Summed over the polar modes, α is 4.93, and with a mean phonon of 39 meV the length √(ħ/2mω) is 6.7 Å. The polaron is bound by 208 meV, and its mass is 13. With the band's anisotropy, the coupling is taken to add to the polaron's mass as α = 6.07 would in a round band. By direction and band, the masses run from about 0.85 to 4.2 or more, so one mass stands for them only roughly. The polaron's mass counts as no value, since at so strong a coupling it rises steeply with any error in α, and the carrier may trap itself.", "With so narrow a calculated gap, ε∞ and a light band's mass can be far off, and the polarons' values with them."]}, "run_times": {"this_property": ["r²SCAN+rVV10 finite-difference Γ-point phonons with their ground state, 2 runs (4 atoms): 15 s (256 k-points) and 23 s (864 k-points) on 16 vCPUs (AMD EPYC).", "r²SCAN DFPT permittivity and Born charges with their ground state (4 atoms, 256 k-points, further k-points of its own for the field's response): 24 s on 4 vCPUs (AMD EPYC).", "r²SCAN+rVV10 single point with band energies (4 atoms, 100 k-points, bands at 98 k-points): 7 s on 4 vCPUs (AMD EPYC).", "Together these used 12 vCPU-minutes."]}}